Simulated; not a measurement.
{"formula": "Zr4IrCu", "space_group": "P4/mmm", "property": "magnetic ground state among collinear orders", "method": {"name": "r²SCAN", "program": "dft", "known_error": "On metals with no moment on V to Ni or in an f shell in our tests, it told rightly whether a magnet has a net moment or is an antiferromagnet in 4 of 7, gave moments to 7 of 18 that have no magnetic order, and made weak magnets' moments several times too large. Its competing phases and elements may have used any of our builds. Put on one zero, their energies agreed within 0.13 meV per atom in nine of ten, but about one magnetic run in fifty ended in another state."}, "notes": ["The moments are spins alone, and a site's is that within a sphere whose radius is about 0.4 of its atom's shortest bond.", "The polarisation is averaged over about 0.1 eV.", "The values leave out spin–orbit coupling."], "caution": "Some of these results are doubtful; see the notes after them.", "values": {"magnetic_order": "ferromagnetic", "kind_of_order_is_decided_in_this_method": false, "net_moment_μB_per_formula_unit": 0.06, "magnetisation_T": 0.006, "site_moments_μB": {"Ir": 0.07}, "spin_polarisation_at_fermi_level_percent": 4, "list_of_orders": [{"order": "parallel spins", "energy_meV_per_magnetic_atom": 0}, {"order": "no moments", "energy_meV_per_magnetic_atom": 1.4}]}, "structure": {"cell": {"a": 3.277, "c": 10.879}, "sites": [["Zr", "2g", 0, 0, 0.3434], ["Zr", "2h", 0.5, 0.5, 0.1515], ["Ir", "1a", 0, 0, 0], ["Cu", "1d", 0.5, 0.5, 0.5]], "relaxed_in": "r²SCAN", "starting_structure": "a guess, made by putting other elements into a structure that a learned potential had relaxed, and scaling its cell"}, "ground_state": {"method": "r²SCAN", "program": "dft", "energy_above_hull_meV_per_atom": 68}, "notes_on_the_results": {"notes": ["By their coarse meshes of k-points, the list's energies can be several meV off.", "Another structure of this formula, one from Alexandria in space group I422, lies 48 meV per atom below the crystal.", "The magnetic order is undecided, since the lowest states are too close to rank with confidence. The values are for one of them. DFT often gives a metal weak moments that the real one lacks, so this one's may not be real.", "This is the lowest state found from six collinear starts. The list's distances and energies, per Ir, are from rougher runs with fewer k-points, on the structure relaxed from parallel spins. With the full k-points, and relaxed only where that promised a gain, the best other state lies 0.4 meV per Ir higher."]}}